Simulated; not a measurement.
{"formula": "Ca3Ag8Sn", "space_group": "R3m", "property": "plasma frequency and Fermi velocity", "method": {"name": "r²SCAN", "program": "The DFT code and BoltzTraP2 26.3.1", "known_error": "In our tests on 28 metals, its plasma frequencies missed the measured ones by 13% in the median and were mostly too high, most of all in the magnets Fe and FeSn, at 1.7 and 2.6 times the measured."}, "notes": ["BoltzTraP2 interpolated the bands from 266 irreducible k-points. The sums over the Fermi surface are at 300 K, without spin–orbit coupling. The plasma frequency is Drude's, unscreened. All electrons are taken to have one mean free path λ, which isn't calculated. Correlations that make electrons heavier are left out."], "values": {"plasma_frequency_eV": 3.1, "rms_fermi_velocity_1e5_m_per_s": 5.2, "resistivity_times_mean_free_path_1e-16_ohm_m2": 27.9, "lowest_plasma_frequency_eV": 2.96, "highest_plasma_frequency_eV": 3.36, "resistivity_times_mean_free_path_along_best_axis_1e-16_ohm_m2": 24.4, "resistivity_times_mean_free_path_along_worst_axis_1e-16_ohm_m2": 30.1}, "structure": {"cell": {"a": 5.61, "c": 28.156}, "sites": [["Ca", "3a", 0, 0, 0], ["Ca", "3a", 0, 0, 0.1288], ["Ca", "3a", 0, 0, 0.5156], ["Ag", "3a", 0, 0, 0.319], ["Ag", "3a", 0, 0, 0.8188], ["Ag", "9b", 0.1662, 0.8338, 0.4028], ["Ag", "9b", 0.1679, 0.8321, 0.9012], ["Sn", "3a", 0, 0, 0.6356]], "relaxed_in": "r²SCAN", "starting_structure": "a calculated one from the Alexandria database"}, "ground_state": {"method": "r²SCAN", "program": "dft", "energy_above_hull_meV_per_atom": 66, "magnetic_order": "none"}, "notes_on_the_results": {"notes": ["The plasma frequency is 2.96 eV in the ab plane and 3.36 along c, with a root mean square of 3.10. On their own k-mesh, these sums have 0.29 states per eV and atom at the Fermi level.", "The resistivity times λ is 30.1 × 10⁻¹⁶ Ω m² in the ab plane and 24.4 along c, with a harmonic mean of 27.9."]}, "run_times": {"this_property": ["r²SCAN single point with band energies (12 atoms, 196 k-points, bands at 42 k-points): 39 s on 4 vCPUs (AMD EPYC).", "r²SCAN single point with band energies, 4 runs (12 atoms, 196 k-points): from 18 s (bands at 98 k-points) to 50 s (bands at 320 k-points) on 16 vCPUs, summing to 2.3 min.", "BoltzTraP2, band interpolation and Boltzmann transport, 3 runs (12 atoms, 4 bands): from 3 s (42 irreducible k-points) to 5 s (266 irreducible k-points) on 4 vCPUs (Intel Xeon), summing to 12 s.", "Together these used 41 vCPU-minutes."]}}